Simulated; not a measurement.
{"formula": "WS2", "space_group": "P6_3/mmc", "property": "phonon-limited carrier mobility", "of": {"carriers": "holes"}, "method": {"name": "Iterated Boltzmann equation with all phonons and electron–phonon matrix elements in PBEsol at the structure given, dipoles and quadrupoles included, on bands that our own script fitted to HSE06's, without spin–orbit coupling", "program": "ABINIT 10.8.3, and our DFT code for HSE06's bands", "known_error": "It leaves out defects, dopants and two-phonon scattering, and in our tests on ten mobilities it gave 0.7 to 3.2 times the measured value, and typically 1.7 times."}, "notes": ["The conductivity mass is the harmonic mean over three axes.", "Values without an axis are means over directions.", "The phonon that bends the layers is hard to interpolate, and our own script may have corrected it, which moved that phonon by 15 to 27% in two tests.", "The acoustic phonons' share is that of the resistivity's mean over directions, on the coarser mesh of wavevectors.", "The remaining notes are on the crystal's structure and ground state.", "The gap in r²SCAN+rVV10 is typically 20 to 30% too narrow, by our tests."], "values": {"drift_mobility_300K_cm2_per_V_s": 690, "drift_mobility_by_axis_300K_cm2_per_V_s": {"a": 820, "c": 430}, "weighted_mobility_300K_cm2_per_V_s": 340, "diffusion_coefficient_300K_cm2_per_s": 18, "momentum_relaxation_time_300K_fs": 250, "acoustic_branches_share_of_resistance_to_nearest_5_percent": 65, "conductivity_mass_300K_in_electron_masses": 0.64, "conductivity_mass_by_axis_300K_in_electron_masses": {"a": 0.6, "c": 0.73}, "density_of_states_mass_of_all_valleys_300K_in_electron_masses": 0.62, "effective_density_of_states_300K_1e19_per_cm3": 1.2, "modelled_seebeck_coefficient_at_1e18_per_cm3_300K_microvolt_per_K": 380, "modelled_highest_power_factor_300K_microwatt_per_cm_K2": 37, "electronic_permittivity": 10.1, "static_permittivity": 10.1}, "structure": {"cell": {"a": 3.17, "c": 12.492}, "sites": [["W", "2c", "1/3", "2/3", 0.25], ["S", "4f", "1/3", "2/3", 0.6249]], "relaxed_in": "r²SCAN+rVV10", "starting_structure": "a measured one from the Crystallography Open Database"}, "ground_state": {"method": "r²SCAN+rVV10", "program": "our DFT code", "energy_above_hull_meV_per_atom": 0, "magnetic_order": "none"}, "notes_on_the_results": {"notes": ["The holes lie in one valley at Γ. The band's next maximum is 0.57 eV further from the gap, in two valleys at K.", "The permittivities are PBEsol's, with its gap widened by 0.57 eV, as much as HSE06 widens it between PBEsol's edges. The atoms' motion adds next to nothing to the permittivity, so the optical phonons set up almost no electric field.", "The Seebeck coefficient and the power factor are from a model with these carriers alone, in which the conductivity is a power of the energy, fitted to the Boltzmann equation's solution. The power factor is the highest within the doping that the model covers, at about 10¹⁹ per cm³. The model leaves out scattering by dopants, screening by their carriers, and phonon drag. In our tests on 19 samples of seven crystals, within the doping that it covers, the model gave 0.3 to 1.4 times the measured Seebeck coefficients, and typically 0.8 times. It gave 1.2 to 6 times four measured power factors.", "With PBEsol's own bands (conductivity mass 0.72 mₑ) and electronic permittivity (11.3), the mobility would be about 0.78 times as high. With a third as many wavevectors for the carriers, the mobility is 5% higher. That is for the mean. The coarser mesh gives 850 in the basal plane and 460 along c.", "The mobility across the layers, which are taken as perfectly stacked, may be far too high. In the one crystal that we tested, the electrons' came out at five to seven times the measured one."]}, "run_times": {"this_property": ["ABINIT, PBEsol search for band valleys with its ground state (6 atoms): 2.6 min on 32 vCPUs (Intel Xeon).", "ABINIT, PBEsol DFPT electron–phonon coupling with its ground state and iterative Boltzmann mobilities (6 atoms, 50-point q-mesh, k-meshes up to 76×76×16 near the band edge): 20 min on 60 vCPUs (AMD EPYC)."]}}